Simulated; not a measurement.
{"formula": "Nb3Zn3N", "space_group": "Fd-3m", "property": "optical response and colour of a metal", "method": {"name": "r²SCAN", "program": "dft", "known_error": "In our tests on 21 metals, its reflectance near 633 nm missed the measured one by 4 percentage points in the median, but by 19 to 28 in copper, TiN and AuAl₂, and in an earlier test by 38 in VN."}, "notes": ["The spectrum is that of independent particles, without local fields or spin–orbit coupling. The free electrons' damping isn't calculated, but taken as 0.1 eV. The transitions between bands are smeared by 0.1 eV, and their lifetimes, which would smooth peaks and dips, are left out.", "A reflectance is a flat surface's at normal incidence, and the colour is that of its mirror reflection in daylight. They and ε are means over polarisations. The film is free-standing and has that mean ε, and the sunlight is AM1.5G. The sphere is far smaller than the wavelength, and a value for a range is a mean over photon energy. The dip is the lowest clear local minimum from 390 to 750 nm, and its place is only rough.", "The lowest plasmon is taken as the first energy at which ε₁ rises through zero with an ε₂ under 2, or under 5 if that zero is sharp. The strongest peak of energy loss can lie far higher. Over 8 eV ε₁ often grazes zero, so the plasmon can be many eV wide, and another zero could have counted. Its energy hasn't been tested against measurement."], "structure": {"origin_choice": 2, "cell": {"a": 11.621}, "sites": [["Nb", "48f", 0.4431, 0.125, 0.125], ["Zn", "16c", 0, 0, 0], ["Zn", "32e", 0.2067, 0.2067, 0.2067], ["N", "16d", 0.5, 0.5, 0.5]], "relaxed_in": "r²SCAN", "starting_structure": "a calculated one from the Materials Project"}, "values": {"unscreened_plasma_energy_of_free_electrons_eV": 2.19, "lowest_plasmon_eV": 16.4, "interband_onset_eV": null, "reflectance_percent": {"450 nm": 45, "550 nm": 50, "633 nm": 52, "650 nm": 53}, "permittivity_at_633_nm": {"ε1": 4.1, "ε2": 22}, "dip_in_reflectance": {"wavelength_nm": 440, "reflectance_percent": 45}, "interband_ε2": {"0.5 eV": 57, "0.75 eV": 39, "1 eV": 41, "1.25 eV": 33, "1.5 eV": 24, "2 eV": 22, "3 eV": 17, "5 eV": 9.4}, "colour_CIELAB": {"L*": 77, "a*": -1, "b*": 4, "C*": 4}, "sunlight_absorbed_by_an_opaque_piece_percent": 45, "daylight_through_a_10_nm_film_percent": 22, "absorption_of_a_small_sphere_in_water_um2_per_um3": {"400 to 700 nm": 13, "700 to 1350 nm": 4.9}, "mean_interband_ε2_from_800_to_2500_nm": 37}, "ground_state": {"method": "r²SCAN", "program": "dft", "energy_above_hull_meV_per_atom": 0, "magnetic_order": "none"}, "notes_on_the_results": {"notes": ["The mean ε₁ first rises through zero at 0.65 eV, but with an ε₂ of 43 that is too damped to count as a plasmon. The lowest zero that is sharp, or has little loss, is the plasmon at 16.40 eV.", "Up to 8 eV, the mean ε₂ of the transitions between bands has a local peak of 12 at 6.1 eV. It is already over 1 at 0.3 eV, the lowest energy that is looked at, so no onset is given. A clear window, in which it stays under 1 just above the plasmon, is looked for only where the plasmon lies under 5 eV.", "The absorption of a small sphere of it in water has no strong, clear peak between 0.5 and 5 eV, but rises to 56 μm² per μm³ by 5 eV. The sphere's plasmon needs ε₁ near −3.5 and a small ε₂."]}, "run_times": {"this_property": ["r²SCAN single point with independent-particle optics (28 atoms, 6×6×6 k-mesh, 181 empty bands): 19 min on 16 vCPUs (AMD EPYC)."]}}